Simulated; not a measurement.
{"formula": "MnO(SeO4)", "space_group": "C2/c", "property": "refractive index and optical absorption", "method": {"name": "r²SCAN+U by independent particles, moved to HSE06's gap, without excitons, local fields, phonons or spin–orbit coupling", "program": "dft", "known_error": "We have no test on magnets, and in our tests on 54 other crystals with direct gaps over 1.2 eV, it missed the refractive index measured below the gap by 3% on average."}, "notes": ["The onsets share the error of HSE06's gap. In our tests on 44 magnetic insulators of 3d metals, HSE06 missed the measured gap, mostly an edge of absorption, by 0.7 eV on average, and was usually too wide.", "Coordinates of k are in the reciprocal axes of the conventional cell.", "The remaining notes are on the crystal's structure and ground state.", "In our tests on oxides, the gap in r²SCAN with a U missed measured ones by 0.5 eV on average, and was about as often too wide as too narrow.", "r²SCAN+U can choose the wrong magnetic order, or give one to a crystal that really has none."], "caution": "Some of these results are doubtful; see the notes after them.", "structure": {"cell": {"a": 6.434, "b": 8.359, "c": 6.822, "beta": 113.72}, "sites": [["Mn", "4a", 0, 0, 0], ["Se", "4e", 0, 0.3172, 0.25], ["O", "4e", 0, 0.9349, 0.25], ["O", "8f", 0.118, 0.2091, 0.1193], ["O", "8f", 0.1895, 0.4323, 0.4322]], "relaxed_in": "r²SCAN+U (U = 1.7 eV on Mn)", "starting_structure": "a calculated one from the Materials Project"}, "values": {"refractive_index_at_long_wavelengths": 2.31, "electronic_permittivity": 5.35, "refractive_index_at_589_nm": 2.68, "refractive_index_at_589_nm_by_polarisation": {"at 4° from a": 2.41, "along b": 2.57, "nearly perpendicular to the ab plane": 3.04}, "birefringence_at_long_wavelengths": 0.398, "birefringence_at_589_nm": 0.63, "abbe_number": null, "onset_of_direct_absorption_at_1_per_μm_eV": 1.97, "onset_above_band_gap_eV": 0.06, "onset_of_direct_absorption_at_10_per_μm_eV": 2.56, "direct_absorption_at_589_nm_per_μm": 7.1, "efficiency_of_an_ideal_solar_cell_0.5_μm_thick_by_direct_absorption_percent": 22.6}, "ground_state": {"method": "r²SCAN+U", "program": "dft", "energy_above_hull_meV_per_atom": 108, "magnetic_order": "antiferromagnetic"}, "notes_on_the_results": {"notes": ["Every transition is moved up by 1.08 eV, which makes the least direct gap 1.97 eV, as in HSE06. The band gap in HSE06 is 1.91 eV, and without phonons nothing is absorbed between the two.", "The transition across r²SCAN+U's least direct gap, at a point near k = (0.22, 0.77, −0.47), is weak: its Kane energy 2|p|²/m is 0.14 eV, as a mean over polarisations. No transition at that point up to 3.0 eV higher has a mean Kane energy of 1 eV.", "Some polarisation reaches 1 per μm at 1.97 eV, and at 2.24 eV all of them do, a spread of 0.27 eV. The first polarisation lies at 46° from c and the last at 26° from a, 86° apart.", "Up to 9 eV, the mean ε₂, smoothed, has peaks of 2.0 at 2.3 eV, 7.3 at 4.3 eV and 4.6 at 6.1 eV.", "Light of 589 nm lies above the direct gap, so the index there is the real part of a complex one, which we haven't tested and which can change fast with the wavelength. The mean index doesn't rise from 656 nm to 486, where it is 2.62 and 2.44, so it has no Abbe number.", "The mean indices, the absorption, its onsets and the efficiency are from n and k averaged over the three principal polarisations, whose permittivities are the eigenvalues of the complex tensor. The electronic permittivity is the mean of those eigenvalues in the static limit, and so needn't be the mean index squared. At 589 nm the three polarisations have indices of 2.45, 2.57 and 3.02, and coefficients 4πk/λ of 0.84, 7.3 and 13 per μm. The principal polarisations aren't all linear here, so their indices differ from those of linear ones, which give the birefringence. The onsets that are given for single polarisations are for linear ones, which needn't be these. Where the polarisations differ much, a real film or powder can be far from their mean, depending on its grains' size and orientation.", "Sunlight (AM1.5G) offers 16.7 mA/cm² above the band gap of 1.91 eV, of which a film 500 nm thick on a mirror, with no reflection at its front, absorbs 15.2 by direct transitions. With only the radiative loss of a perfect absorber with that gap, a film's efficiency would be 22.6%. That is as uncertain as the absorption near the edge.", "The shift exceeds the gap that it corrects, so the strength of the absorption near the edge is uncertain. Where that absorption is strong, the index is uncertain too, even at long wavelengths. In a magnet one shift for all transitions is crude, and those within an ion's own shell, which colour many such crystals, are missing."]}, "run_times": {"this_property": ["HSE06 single point with band energies (14 atoms, 45 k-points, bands at 6 k-points, spin-polarised): 1.9 min on 16 vCPUs (Intel Xeon).", "r²SCAN+U single point with independent-particle optics, 2 runs (14 atoms, 245 k-points, spin-polarised): 42 s (1 k-point for the optics, 28 empty bands) and 8.3 min (49 empty bands) on 16 vCPUs (AMD EPYC).", "Together these used 2.9 vCPU-hours."]}}